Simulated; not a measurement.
{"formula": "Al4Pu4O11", "space_group": "Pm", "property": "magnetic ordering temperature, exchange couplings and magnons", "method": {"name": "r²SCAN+U (U = 1 eV on Pu) fit to collinear orders' energies, with a classical Monte Carlo", "program": "The DFT code and UppASD 6.0.2", "known_error": "Our tests had too few crystals with such spins to give its error."}, "notes": ["The couplings are from the energies of collinear orders, with the relaxed crystal held. 39 runs were made, in cells of up to 38 atoms. The k-meshes have 48 to 96 points.", "The Curie–Weiss temperature is much rougher than an ordering temperature, and can have the wrong sign where couplings compete.", "With the same couplings, quantum spins S would have mean-field and Curie–Weiss temperatures (S + 1)/S times as large as these classical ones.", "With a U the couplings and magnons may still be too strong. Classical spins order too low, which can hide that in the temperature.", "An element's sites are numbered as they come in the structure.", "The remaining notes are on the crystal's structure and ground state.", "r²SCAN+U can choose the wrong magnetic order, or give one to a crystal that really has none."], "caution": "The crystal's structure or ground state is in some doubt; see the notes after the results.", "values": {"curie_temperature_K": null}, "structure": {"cell": {"a": 5.307, "b": 7.475, "c": 5.313, "beta": 90.04}, "sites": [["Al", "2c", 0, 0.2513, 0], ["Al", "2c", 0.4995, 0.2507, 0.5008], ["Pu", "1a", 0.0094, 0, 0.5005], ["Pu", "1a", 0.5093, 0, -0.0002], ["Pu", "1b", 0.4913, 0.5, 0.0004], ["Pu", "1b", 0.9888, 0.5, 0.4997], ["O", "1a", 0.4987, 0, 0.532], ["O", "1a", 0.9946, 0, 0.9701], ["O", "1b", 0.0044, 0.5, 0.0307], ["O", "2c", 0.2222, 0.2641, 0.7217], ["O", "2c", 0.2784, 0.235, 0.223], ["O", "2c", 0.7219, 0.2663, 0.7769], ["O", "2c", 0.7763, 0.2371, 0.278]], "relaxed_in": "r²SCAN+U (U = 1 eV on Pu)", "starting_structure": "a calculated one from the Open Quantum Materials Database"}, "ground_state": {"method": "r²SCAN+U", "program": "dft", "energy_above_hull_meV_per_atom": 46, "magnetic_order": "ferrimagnetic"}, "notes_on_the_results": {"notes": ["Because of the f moments of Pu, none of the figures below is given as a value.", "They are fitted to E = −Σ J e·e over pairs of unit vectors, so a positive J favours parallel spins. There are 24 couplings, out to 5.4 Å, which take in those of longer bonds. Of the couplings, 8 are too small to tell from none, and taken as none. The fit has no separate term for 2 bonds within that reach, the shortest at 5.31 Å, so their couplings are either missing or taken in by others. The fit misses the energies by 0.37 meV per spin, where those energies span 9.6 meV per spin. So large a misfit could hide weak couplings that matter, so the results are rough. The spins are Pu1 5.0, Pu2 5.0, Pu3 5.0 and Pu4 5.0 μB, by the orders' net moments. Spin–orbit coupling is left out, and the functional describes the f moments of Pu badly, so what follows may be far from the truth.", "The chief couplings in meV, each with the first atom's number of such neighbours and how their spins lie: Pu1–Pu4 −0.42 (2 at 3.74 Å, opposed); Pu2–Pu3 −0.74 (2 at 3.74 Å, opposed); Pu1–Pu2 −0.70 (2 at 3.75 Å, opposed); Pu3–Pu4 −2.66 (1 at 3.75 Å, opposed), −2.41 (1 at 3.75 Å, opposed), −1.91 (1 at 3.75 Å, opposed), −1.47 (1 at 3.75 Å, opposed); Pu2–Pu4 +0.48 (2 at 5.24 Å, parallel), +0.45 (2 at 5.24 Å, parallel), +0.95 (2 at 5.35 Å, parallel), +0.56 (2 at 5.35 Å, parallel); Pu1–Pu3 +0.51 (2 at 5.25 Å, parallel), +0.89 (2 at 5.35 Å, parallel), +0.72 (2 at 5.35 Å, parallel); Pu2–Pu2 +0.87 (2 at 5.31 Å, parallel).", "All of one atom's couplings add up to: Pu1 +6.50, Pu2 +9.49, Pu3 +14.2, Pu4 +14.2 meV. In such a sum each counts as positive where it favours this order. In the model, parallel spins lie 6.1 meV per spin above this order, with the structure held.", "In the model this order is stable against every small turn, so no spiral, canting or other order lies lower.", "In a classical Monte Carlo (UppASD) it orders at 35 K, against 46 K in mean field. The Curie–Weiss temperature is −4.3 K for these classical spins.", "Magnons, by UppASD's linear spin-wave theory without anisotropy: their band is 6.2 meV wide, and long waves travel at 1.2 km/s.", "The remaining notes are on the crystal's structure and ground state.", "The lowest calculated mixture of competing phases rests on the fitted energy of Pu, with which that metal's compounds can be off by 1 eV for each of its atoms. Alloys and other metal-rich compounds of Pu are left out in r²SCAN+U, and one of them might lower the mixture.", "The ground state's moments on plutonium are the spins alone, without the orbital moments that spin–orbit coupling brings. The real moments on plutonium, and their order, may be quite different, or they may vanish.", "Its opposed Pu moments are equal, as in an antiferromagnet, and it counts as ferrimagnetic only because no symmetry relates their sites."]}, "run_times": {"this_property": ["r²SCAN+U single point, 39 runs (spin-polarised): from 37 s (19 atoms, 96 k-points) to 3.1 min (38 atoms, 48 k-points) on 16 vCPUs, summing to 59 min.", "UppASD, classical Heisenberg Monte Carlo temperature scan with the model's ground state and spin waves (4 spins and 25 couplings per cell, supercells of some thousands of spins): 24 s on 16 vCPUs (AMD EPYC).", "Together these used 16 vCPU-hours."]}}